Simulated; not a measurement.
{"formula": "ScRhIrAl", "space_group": "F-43m", "property": "Mössbauer parameters", "of": {"nucleus": "193Ir"}, "method": {"name": "r²SCAN", "program": "dft", "known_error": "In our tests its isomer shifts missed 7 measured ones by 0.12 mm/s on average, of a range of 2.5, but none was in an alloy."}, "notes": ["The parameters are for atoms at rest. They are calculated with harder PAW data than usual. Velocities are for the γ ray of 73 keV.", "The isomer shift is against Ir metal, from the density at the nucleus by a straight line that is fitted to the measured shifts of 7 sites. So few sites make the known error itself unsure, and five of them are complex ions, which we calculated in salts of our own choice.", "The values leave out spin–orbit coupling."], "structure": {"cell": {"a": 6.194}, "sites": [["Sc", "4a", 0, 0, 0], ["Rh", "4c", 0.25, 0.25, 0.25], ["Ir", "4d", 0.75, 0.75, 0.75], ["Al", "4b", 0.5, 0.5, 0.5]], "relaxed_in": "r²SCAN", "starting_structure": "a calculated one from the Alexandria database"}, "values": {"sites": {"Ir": {"isomer_shift_mm_per_s": 0.1, "quadrupole_splitting_mm_per_s": 0}}}, "ground_state": {"method": "r²SCAN", "program": "dft", "energy_above_hull_meV_per_atom": 13, "magnetic_order": "none"}, "notes_on_the_results": {"notes": ["By Löwdin's projections, Ir's d orbitals hold 8.15 electrons. These counts move charge from anions to cations, so they compare only between sites with like neighbours, and to about 0.03 electron."]}, "run_times": {"this_property": ["r²SCAN single point with electric field gradients, 2 runs (4 atoms, 800 eV cutoff): 45 s (19×19×19 k-mesh) and 93 s (26×26×26 k-mesh) on 4 vCPUs (AMD EPYC).", "r²SCAN single point (4 atoms, 15×15×15 k-mesh): 9 s on 4 vCPUs (AMD EPYC).", "Together these used 9.8 vCPU-minutes."]}}